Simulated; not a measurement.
{"formula": "GaAlAs2", "space_group": "R3m", "property": "point defect", "of": {"defect": "Mg on Al's site"}, "method": {"name": "r²SCAN supercell at one k-point, searched from several starting structures in PBEsol, corrected for its size, and set against HSE06's band edges", "program": "VASP 6.6.1, with our DFT code for the band edges and the permittivity, and pydefect 0.10.1 for the correction", "known_error": "Twenty-four acceptors' levels were 0.26 eV from measured ones on average, and mostly too deep; formation energies were 0.5 eV off for Schottky and Frenkel pairs, nearly all in halides, and a like calculation of neutral oxygen vacancies was 0.8 eV off."}, "notes": ["Charges from +1 to −1 were calculated, in a supercell of 48 atoms whose images lie 10.6 Å apart. There, at one mean-value k-point, away from Γ, VASP relaxed six defect structures with PBEsol, and then, with r²SCAN, the best at each charge that the defect held. A relaxation stops, often at its first step in the second functional, once it is predicted to gain under 4 meV more in the first or 8 meV in the second, and that gain is counted. One that runs out of steps may have up to 50 meV left. The size correction (after Kumagai and Oba) uses a static permittivity of 11.7 to 11.8 by axis.", "Only the nearest neighbours are listed, so longer bonds may be left out.", "The remaining notes are on the crystal's structure and ground state.", "The gap in r²SCAN is typically 20 to 30% too narrow, by our tests."], "values": {"host_band_gap_eV": 1.72, "stable_charges": [0, -1], "transition_levels": [{"charges": "0/-1", "above_valence_band_eV": 0.04, "below_conduction_band_eV": 1.67, "kind": "shallow acceptor"}], "formation_energy_with_fermi_level_at_valence_band_top_eV": {"0": 1.22, "-1": 1.26}, "formation_energy_with_fermi_level_in_mid_gap_eV": 0.41, "growth_for_these_energies": {"favours_the_defect": "most", "chemical_potentials_from_elements_at_0_K_eV": {"Mg": -1.28, "Al": -1.19}, "in_equilibrium_with": ["solid GaAs from the Materials Project", "solid Mg₃As₂ from the Materials Project", "solid MgAs₄ from the Materials Project"]}}, "structure": {"cell": {"a": 4.012, "c": 19.652}, "sites": [["Ga", "3a", 0, 0, 0], ["Al", "3a", 0, 0, 0.4995], ["As", "3a", 0, 0, 0.125], ["As", "3a", 0, 0, 0.6247]], "relaxed_in": "r²SCAN", "starting_structure": "a calculated one from the Materials Project"}, "ground_state": {"method": "r²SCAN", "program": "our DFT code", "energy_above_hull_meV_per_atom": 3, "magnetic_order": "none"}, "notes_on_the_results": {"notes": ["Aligned by the mean electrostatic potential, HSE06's valence-band top lies 0.20 eV below r²SCAN's, and its conduction-band bottom 0.19 eV above r²SCAN's, whose gap is 1.32 eV with the supercell's settings. Unless it is said below, a deep level stays put while those edges move, so its depth changes by that edge's shift.", "The level (0/−1) is shallow: no deeper state of its hole was found by a search that began in PBEsol, and a hydrogen-like model with a calculated band mass of 0.43 free-electron masses binds it by roughly 0.042 eV.", "At a charge of −1, it has 4 As at 2.53 Å, where Al had 4 As at 2.45 Å.", "These energies put the crystal 3 meV per atom above its competing phases of other formulas, which is within the functional's error, so it is taken as level with them, which narrows the chemical potentials' range or fixes them.", "With the Fermi level less than 0.45 eV below the conduction-band bottom its energy is below zero, so it would form until it had pushed the Fermi level back."]}, "run_times": {"this_property": ["Our DFT code, r²SCAN single point (4 atoms, 108 k-points): 4 s on 4 vCPUs (AMD EPYC).", "Our DFT code, HSE06 single point with band energies (4 atoms, 196 k-points, bands at 1 k-point): 27 s on 16 vCPUs (AMD EPYC).", "Our DFT code, r²SCAN single point with band energies (4 atoms, 196 k-points, bands at 4 k-points): 8 s on 4 vCPUs (AMD EPYC).", "Our DFT code, r²SCAN DFPT Γ-point phonons, permittivity and Born charges with their ground state (4 atoms, 256 k-points, 864-point k-mesh for the density and further k-points of its own for the field's response): 47 s on 4 vCPUs (AMD EPYC 9R45).", "pydefect, finite-size charge corrections, 5 runs: 2 to 3 s each on 4 vCPUs (AMD EPYC), summing to 13 s.", "Its runs, timed or not, include those on the perfect crystal, and any on an element, but not those behind its hull of competing phases."]}}